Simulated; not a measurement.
{"formula": "K2S", "space_group": "Fm-3m", "property": "refractive index and optical absorption", "method": {"name": "r²SCAN+rVV10 by independent particles, moved to HSE06's gap, without excitons, local fields, phonons or spin–orbit coupling", "program": "dft", "known_error": "In our tests on 54 crystals with direct gaps over 1.2 eV, it missed the refractive index measured below the gap by 3% on average, while Abbe numbers were about a quarter too high, and absorption near the edge was often only half the measured."}, "notes": ["The onsets share the error of HSE06's gap. In our tests on 150 semiconductors to which it gave 1 to 4 eV, HSE06 missed the measured gap by 0.3 eV on average, and was up to about 1 eV too narrow in ionic ones.", "The remaining notes are on the crystal's structure and ground state.", "The gap in r²SCAN+rVV10 is typically 20 to 30% too narrow, by our tests."], "structure": {"cell": {"a": 7.358}, "sites": [["K", "8c", 0.25, 0.25, 0.25], ["S", "4a", 0, 0, 0]], "relaxed_in": "r²SCAN+rVV10", "starting_structure": "a measured one from the Crystallography Open Database"}, "values": {"refractive_index_at_long_wavelengths": 1.75, "electronic_permittivity": 3.08, "refractive_index_at_589_nm": 1.82, "abbe_number": 15, "onset_of_direct_absorption_at_1_per_μm_eV": 3.57, "onset_above_band_gap_eV": 0.21, "onset_of_direct_absorption_at_10_per_μm_eV": 4.1, "direct_absorption_at_589_nm_per_μm": 0, "efficiency_of_an_ideal_solar_cell_0.5_μm_thick_by_direct_absorption_percent": 0.9}, "ground_state": {"method": "r²SCAN+rVV10", "program": "dft", "energy_above_hull_meV_per_atom": 0, "magnetic_order": "none"}, "notes_on_the_results": {"notes": ["Every transition is moved up by 0.66 eV, which makes the least direct gap 3.57 eV, as in HSE06. The band gap in HSE06 is 3.36 eV, and without phonons nothing is absorbed between the two.", "The transition across r²SCAN+rVV10's least direct gap, at Γ, is allowed: its Kane energy 2|p|²/m is 4.61 eV, as a mean over polarisations. That is summed over the 3 transitions within about 0.03 eV of the lowest.", "Up to 11 eV, the mean ε₂, smoothed, has peaks of 5.5 at 5.0 eV, 6.8 at 6.8 eV, 2.0 at 8.8 eV and 4.1 at 9.9 eV."]}, "run_times": {"this_property": ["HSE06 single point with band energies (3 atoms, 5×5×5 k-mesh, bands at 3 k-points): 7 s on 16 vCPUs (AMD EPYC).", "r²SCAN+rVV10 single point with independent-particle optics, 2 runs (3 atoms, 6×6×6 k-mesh): 5 s (1 k-point for the optics, 8 empty bands) and 9 s (18 empty bands) on 4 vCPUs (AMD EPYC).", "Together these used 2.8 vCPU-minutes."]}}